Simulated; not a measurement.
{"what": "Modifying a surface, as before an etch: OH replaced by Cl, on Ge(100)-(2×1), with one OH and one H on each dimer, and every OH on the same side of the row", "coverage": "2 exchanges in the cell, which is 1.6 per nm², or 1/4 for each (1×1) cell of the unreconstructed face", "series": "The coverage changes, through 1, 2, 3 and 4 in the cell.", "method": "Plane-wave PAW DFT in our DFT code, with a smooth cutoff centred on 570 eV, a Γ-centred 3×3 mesh, a dipole correction, and Gaussian smearing of 0.02 eV, extrapolated to zero. Slabs and gases were relaxed in r²SCAN+rVV10. RPBE, rev-vdW-DF2 and HSE06 are single points on the r²SCAN+rVV10 structures and lattice, and of those only rev-vdW-DF2 has dispersion. The cell keeps the untreated lattice, so a modified layer can be strained. Energies have no zero-point, thermal or spin–orbit terms, and none is a barrier. Each slab's energy had a search for lower electronic states, spin-polarised ones included (a lighter one in HSE06). Each gas is the lowest of a few shapes, in each functional's own lowest spin, which needn't be the measured ground state.", "starting_surface": "Ge₅₆H₂₄O₄, over 128.0 Å². The slab was cut from the bulk crystal, with 7 atomic layers and an H-capped back. The lowest 2 layers and their H are held. The best arrangements from annealing with the learned potential PET-MAD-S were at most 0.01 eV lower in DFT.", "search": "Basin hopping with short anneals, on the learned potentials PET-MAD-XS and PET-MAD-S (1.6), which have no spin, tried 5,304 structures, with the added atoms on the surface, in its bonds and beneath it. The lowest structures on like materials and with other added elements were also tried here, first on a learned potential. The structure shown was missed by this coverage's own search, and made from the lowest on a material with other elements of the same groups. The surface's own atoms could move, but none was added or lost beyond the exchange, which fixes only the net composition. A structure didn't count if a molecule had come off (but for a hydride that hydrogen bonds hold), if two like added atoms had bonded, if one lay among the held atoms, or if it stood over 6 Å above the starting top. Nor did one in which another OH had come apart, though that can be downhill by itself. DFT calculated 15 of them and relaxed 7, with PET-MAD-S choosing the optimiser's steps. The lowest in this cell needn't be the real surface's form, nor one that it can reach.", "known_errors": "This kind's check against measurements passed for structures, and missed for energies and levels. In r²SCAN+rVV10, 25 bond lengths of adatoms on metals, Si and Ge were off by a mean 1.3% (0.03 Å), and the commonest site was right in all 30 layers, though for I on Ni(100) the lowest structure was a rebuilt one, and not the measured overlayer. It overbound H, O, Cl and I on metals by a mean 12% of the bond to the free atom (0.41 eV in 14 cases, against a mark of 8%), and by 28% in the four with a halogen. On those 14, rev-vdW-DF2 erred by 12% and RPBE by 5%. They take the lowest calculated coverage, which can be below the measured one. In r²SCAN+rVV10, eight changes of a work function, ionisation energy or electron affinity were off by a mean 38% (0.51 eV, against a mark of 25%), and 11 of 12 measured signs were right. The largest error was 87% (2.6 eV), for O on diamond, where the search found a rebuilt layer that the real surface needn't have. No binding energy was checked on a semiconductor. Against nine measured enthalpies of reactions among main-group gases, the bare electronic energies were off by a mean 2% (0.16 eV) in r²SCAN+rVV10, 8% in RPBE, 5% in rev-vdW-DF2 and 2% in HSE06. Against four of tungsten's fluorides, which also lack spin–orbit coupling, r²SCAN+rVV10 overbound by a mean 7% (0.9 eV). Removal energies haven't been checked against measurements, and aren't etch rates. They can jump by several eV between coverages, with how well the hole heals. Of about 1,600 whose remaining atoms another calculation also reached, a fifth were over 10% lower with the rest in its lowest known form. RPBE's removal energies can be far below the others'. In one test each on Si, TiN and HfO₂, relaxing the slabs in RPBE at its own volume raised them by 1, 5 and 19% (up to 0.65 eV), which closed under a fifth of that difference. A second search, twice as hard and from another seed, ended over 0.05 eV a cell above or below the first in 3 of 78 plain overlayers, and in 33 of 76 rebuilt layers. Those 33 differed by a median 3% of the mean reaction energy (0.04 eV), and four by over 10%. On the same structures and one k-point, VASP differed from our DFT code by a mean 0.7% in both 173 reaction energies (0.01 eV) and 100 removal energies (0.03 eV).", "lowest_structure_in_r²SCAN+rVV10": "The added atoms lie on the surface, and break none of its back bonds.", "reaction_energies_eV (negative is downhill)": [{"reaction": "OH(surface) + HCl(g) → Cl(surface) + H₂O(g)", "mean_from_the_starting_surface": {"r²SCAN+rVV10": -0.62, "RPBE": -0.6, "rev-vdW-DF2": -0.63, "HSE06": -0.62}, "methods_on_its_sign": "they agree", "mean_from_1_to_2_in_the_cell": {"r²SCAN+rVV10": -0.62, "RPBE": -0.62, "rev-vdW-DF2": -0.64, "HSE06": -0.63}}, {"reaction": "OH(surface) + 1/2 Cl₂(g) → Cl(surface) + 1/2 O₂(g) + 1/2 H₂(g)", "mean_from_the_starting_surface": {"r²SCAN+rVV10": 0.91, "RPBE": 0.86, "rev-vdW-DF2": 0.93, "HSE06": 1.02}, "methods_on_its_sign": "they agree"}], "taking_off_an_atom": {"about": "The energy to take one atom of the surface into the gas, alone or with ligands from within 5 Å. PET-MAD-S ranked up to 12 unlike atoms that have enough within that reach, mostly with only their own and the nearest others, and DFT relaxed what the easiest of those left behind. That had no further search, so each value is an upper bound on its reaction's energy in this cell. A lone atom was taken from a modified site. Bonds and moves are net changes, since a like atom can drop into the hole. Only these products were tried.", "from_this_surface": [{"leaves_as": "GeCl(g)", "its_unpaired_electrons_in_r²SCAN+rVV10": 1, "energy_eV": {"r²SCAN+rVV10": 4.84, "RPBE": 3.56, "rev-vdW-DF2": 4.11, "HSE06": 4.65}, "methods_on_the_sign": "they agree", "bonds_cut": {"Ge–Ge": 3}, "its_ligands": "It had 1 of its 1 ligand already. For this product no atom was tried with its neighbours' ligands, which could cost less.", "atoms_tried": 1, "largest_move_of_the_rest_Å": 1.9}, {"leaves_as": "GeCl₂(g)", "its_unpaired_electrons_in_r²SCAN+rVV10": 0, "energy_eV": {"r²SCAN+rVV10": 3.89, "RPBE": 2.41, "rev-vdW-DF2": 2.93, "HSE06": 3.53}, "methods_on_the_sign": "they agree", "bonds_cut": {"Ge–Ge": 3, "Ge–O": 1, "Ge–Cl": 2}, "net_bonds_gained_by_the_rest": {"Ge–O": 2}, "its_ligands": "It had none of its 2 ligands, and took 2 from other atoms.", "atoms_tried": 1, "largest_move_of_the_rest_Å": 2.27}], "from_the_starting_surface": [{"leaves_as": "GeH(g)", "its_unpaired_electrons_in_r²SCAN+rVV10": 1, "energy_eV": {"r²SCAN+rVV10": 5.63, "RPBE": 4.4, "rev-vdW-DF2": 4.88, "HSE06": 5.51}, "methods_on_the_sign": "they agree", "bonds_cut": {"Ge–Ge": 3}, "its_ligands": "It had 1 of its 1 ligand already. For this product no atom was tried with its neighbours' ligands, which could cost less.", "atoms_tried": 2, "largest_move_of_the_rest_Å": 1.67}]}, "the_modified_layer": {"about": "All in r²SCAN+rVV10, as means over each group. For the surface's own atoms, two numbers are the values before and after the modification. Bonds are judged by distance. A back bond joins two of the starting surface's atoms, other than H and terminal groups, and counts as broken once it's 25% longer or another atom has gone into it. ICOHP (more negative for a stronger covalent bond, and not a bond energy) and the bond order ICOBI come from our DFT code's own, still provisional projection, and compare only between bonds of the same elements. Bader's charges are left out where their basins are in doubt. Löwdin's depend on the projection, and show only trends.", "added_atoms": [{"atoms": "2 Cl, bonded to 1 Ge", "height_over_those_Å": 2.06, "Bader_charge_e": -0.57, "Löwdin_charge_e": -0.27, "Cl–Ge": {"length_Å": 2.199, "ICOHP_eV": -5.94, "ICOBI": 0.84}}], "lowest_and_highest_added_atom_over_the_starting_top_Å": [-0.1, -0.1], "mean_distance_to_the_nearest_like_added_atom_Å": {"Cl": 5.3}, "the_surface's_atoms": [{"atoms": "2 Ge, bonded to 1 Cl of the added atoms", "rise_Å": -0.05, "Bader_charge_e": [0.48, 0.44], "change_of_Löwdin_charge_e": -0.02, "back_bonds_an_atom": {"before": 3.0, "kept": 3.0}, "kept_back_bonds": {"to": "Ge", "length_Å": [2.469, 2.475], "ICOHP_eV": [-5.08, -5.0], "ICOBI": [0.865, 0.836]}}], "broken_back_bonds_in_the_cell": 0}, "levels_eV": {"about": "The edges are the highest filled and lowest empty levels on the mesh, from the vacuum over the top face. The whole slab's are often states of its untreated back, so the upper half's take only levels with a third or more of their weight above about the starting slab's middle, and can jump by 1 eV or more as a level crosses that share. They are a thin slab's, which may be surface states, and aren't the bulk's ionisation energy or electron affinity.", "edges": {"r²SCAN+rVV10": {"before": {"whole_slab": [-5.06, -3.68], "upper_half": [-5.06, -3.68]}, "after": {"whole_slab": [-5.59, -4.22], "upper_half": [-5.59, -4.22]}}, "HSE06": {"before": {"whole_slab": [-5.29, -3.54], "upper_half": [-5.29, -3.54]}, "after": {"whole_slab": [-5.82, -4.07], "upper_half": [-5.82, -4.07]}}}, "rise_of_the_vacuum_level_over_the_held_atoms'_potential": {"r²SCAN+rVV10": 0.54, "RPBE": 0.53, "rev-vdW-DF2": 0.52, "HSE06": 0.54}}, "other_structures": {"others_that_r²SCAN+rVV10_relaxed_to_within_0.01_to_0.2_eV_a_cell": 5, "some_with_other_sites_or_bonds (which needn't be the next lowest)": [{"r²SCAN+rVV10_energy_above_this_one_eV_a_cell": 0.52, "added_atoms": "1 Cl bonded to 1 Ge; 1 Cl bonded to 2 Ge. Broken bonds of the surface's own: 1."}]}, "structure": {"about": "Relaxed in r²SCAN+rVV10, in Cartesian Å, and without its 56 deepest atoms.", "cell": [[11.313, 0.0, 0.0], [0.0, 11.313, 0.0], [0.0, 0.0, 31.0]], "added": ["Cl 5.78 0.18 13.28", "Cl 5.53 5.48 13.28"], "others": ["H 7.81 2.32 13.34", "H 3.51 3.35 13.34", "O 2.85 2.78 12.92", "O 8.47 2.88 12.92", "H 0.13 11.16 12.74", "H 8.64 8.35 12.74", "H 2.67 8.62 12.74", "H 11.18 5.81 12.74", "Ge 9.03 7.96 11.31", "Ge 2.29 9.01 11.31", "Ge 0.52 10.78 11.31", "Ge 10.79 6.19 11.31", "Ge 3.33 2.34 11.26", "Ge 7.98 3.31 11.26", "Ge 5.13 0.56 11.22", "Ge 6.19 5.10 11.22", "Ge 7.16 7.02 10.04", "Ge 4.16 9.95 10.04", "Ge 1.47 1.33 10.04", "Ge 9.84 4.33 10.04", "Ge 9.99 9.81 10.03", "Ge 1.33 7.16 10.03", "Ge 7.01 1.47 9.96", "Ge 4.30 4.18 9.96"]}, "beyond_DFT": {"method": "The RPA is exact exchange and the random-phase approximation's correlation on PBEsol's orbitals, in our DFT code, as single points without spin on the r²SCAN+rVV10 structures, and rSE adds renormalised single excitations. The slabs have one shifted k-point, or 2×2 where that needed a large correction, and 10 Å or more of vacuum, and the response a cutoff of 200 eV, with our DFT code's own corrections for the mesh and that cutoff. A 2×2 mesh moved three such energies by at most 2%, and six with large corrections by 1 to 22% (about 0.02 eV at most). 400 eV moved three on Si(100) by about 1%. These values haven't been checked against measurements.", "k_mesh": "1×1", "reaction": "OH(surface) + HCl(g) → Cl(surface) + H₂O(g)", "mean_from_the_starting_surface_eV": {"RPA": -0.6, "RPA+rSE": -0.53}}, "run_times": ["r²SCAN+rVV10 relaxation of the starting surface in our DFT code, with other functionals' single points (84 atoms): 791 s on 16 vCPUs (AMD EPYC).", "r²SCAN+rVV10 relaxations of a gas in our DFT code, with other functionals' single points, 8 runs (2 to 3 atoms): 29 to 800 s each on 8 vCPUs (AMD EPYC).", "r²SCAN+rVV10 relaxations with the treatment undone, in our DFT code (84 atoms): 1,196 s on 16 vCPUs (AMD EPYC 9755).", "r²SCAN+rVV10 relaxations of the surfaces that products leave behind, in our DFT code, with other functionals' single points (82 atoms): 9,849 s on 16 vCPUs (Intel Xeon).", "HSE06 single points in our DFT code, from r²SCAN+rVV10's states, 2 runs (82 to 84 atoms): 111 to 135 s each on one H100.", "basin hopping on the learned potentials PET-MAD-XS and PET-MAD-S (1.6), 2 runs (82 atoms): 605 to 642 s each on 16 vCPUs (AMD EPYC, Intel Xeon).", "r²SCAN+rVV10 relaxations of a coverage's candidates in our DFT code, with other functionals' single points, 2 runs (82 atoms): 1,759 to 5,846 s each on 16 vCPUs (AMD EPYC 9755, Intel Xeon).", "relaxations with a learned potential, and not DFT, 2 runs (82 atoms): 1 s each on one shared H100.", "r²SCAN+rVV10 relaxations of the surfaces that products leave behind, in our DFT code, with other functionals' single points (79 atoms): 4,479 s on 32 vCPUs (AMD EPYC).", "the RPA on PBEsol's orbitals, in our DFT code, 4 runs (2 to 84 atoms): 12 to 54 s each on one H100."]}